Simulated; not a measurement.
{"formula": "Tb3ONSe2", "space_group": "C2/m", "property": "point defect", "of": {"defect": "Er on Tb's site", "site": ["Tb", "4i", 0.3926, 0, 0.0555]}, "method": {"name": "HSE06 supercell at one k-point, with the atoms held where r²SCAN left them after a search in PBEsol, and corrected for its size, with the 4f electrons of Er held in the core, as many as Er³⁺ has", "program": "VASP 6.6.1, with our DFT code for the band gap and the permittivities, and pydefect 0.10.1 for the correction", "known_error": "This sort of defect wasn't checked systematically, but donors' levels deeper than 0.1 eV were 0.3 eV from measured ones on average, and anion vacancies' 0.5 eV; any level at which the 4f shell of Er gains or loses an electron is missing, and so is any charge that needs one; it binds localised holes less deeply than our study in r²SCAN, by up to 2 eV in the widest gaps."}, "notes": ["The 4f electrons of Er are held in the core, so any band edge, level or trapping that they would bring is left out.", "An electron that might trap itself beside it wasn't sought. Only the nearest neighbours are listed, so longer bonds may be left out.", "The remaining notes are on the crystal's structure and ground state.", "Tb is calculated as trivalent, with its 4f electrons held in the core, so their moment and levels are left out. Its PAW file is pslibrary's, regenerated with an added f projector that was set by agreement with VASP.", "Tb's filled 4f level can really lie above the anions' bands, and narrow the gap greatly.", "The gap in r²SCAN is usually too narrow, unless a real 4f level lies inside it."], "caution": "Some of these results are doubtful; see the notes after them.", "values": {"host_band_gap_eV": 2.94, "stable_charges": [0], "transition_levels": []}, "structure": {"cell": {"a": 15.548, "b": 3.914, "c": 9.753, "beta": 98.17}, "sites": [["Tb", "4i", 0.0476, 0, 0.2586], ["Tb", "4i", 0.1943, 0, 0.675], ["Tb", "4i", 0.3926, 0, 0.0555], ["O", "4i", 0.4627, 0, 0.8623], ["N", "4i", 0.0952, 0, 0.811], ["Se", "4i", 0.2141, 0, 0.1497], ["Se", "4i", 0.3702, 0, 0.5289]], "relaxed_in": "r²SCAN", "starting_structure": "a calculated one from the Materials Project"}, "ground_state": {"method": "r²SCAN", "program": "our DFT code", "energy_above_hull_meV_per_atom": 2, "magnetic_order_without_4f_moments": "none"}, "notes_on_the_results": {"notes": ["Charges from +2 to −2 were calculated, in a supercell of 56 atoms whose images lie 9.7 Å apart. There, at one mean-value k-point, away from Γ, VASP relaxed 18 defect structures with PBEsol, and then, with r²SCAN, the best at each charge that the defect held. A relaxation stops, often at its first step in the second functional, once it is predicted to gain under 4 meV more in the first or 8 meV in the second, and that gain is counted. One that runs out of steps may have up to 50 meV left. The size correction (after Kumagai and Oba) uses a static permittivity of 13.0 to 16.6 by axis. Of three sites it is on the one that is lowest at a charge of 0, by 0.01 and 0.01 eV in PBEsol. Its other charges were started only there, and on another site its levels may differ.", "VASP then ran HSE06 on two of the defect's structures and on the perfect cell, with the atoms held. Those are the states that were stable in r²SCAN or might become so, and the hybrid hasn't tested any other charge. The valence-band top is the perfect cell's highest level, moved by r²SCAN's step from its k-point to the true top, and the gap of 2.9 eV is HSE06's by our DFT code. The 4f electrons of Tb are held in the core, so any band edge, level or trapping that they would bring is left out.", "The defect is neutral at every Fermi level, with no level found in the gap. No positive state was found to be stable in the gap (though the crossing (+1/0) lies only 0.14 eV inside the valence band). No negative state was found to be stable in the gap.", "Counting from the valence-band top, the study from r²SCAN's energies, in the same gap, has (+1/0) at 0.00 eV. That study's energy at a charge of +1 isn't plain r²SCAN's, whose self-interaction tends to spread a carrier. The trapped hole's energy is taken from its orbital, as calculated in the same structure without that carrier.", "At a charge of 0, it has 2 O at 2.23 to 2.27 Å, 2 N at 2.31 Å and 3 Se at 3.06 to 3.12 Å, where Tb had 2 O at 2.28 to 2.31 Å, 2 N at 2.34 Å and 3 Se at 3.05 to 3.10 Å.", "HSE06 often makes so wide a gap too narrow, by a few tenths of an eV or, in the widest, by over 2 eV, so levels may lie further from one edge or both than is given, and one just inside the true gap may be missed."]}, "run_times": {"this_property": ["Our DFT code, r²SCAN single point (14 atoms, 36 k-points): 11 s on 4 vCPUs (AMD EPYC).", "Our DFT code, HSE06 single point with band energies (14 atoms, 36 k-points, bands at 2 k-points): 2.6 min on 16 vCPUs (AMD EPYC).", "Our DFT code, r²SCAN single point with band energies (14 atoms, 81 k-points, bands at 4 k-points): 24 s on 4 vCPUs (AMD EPYC).", "Our DFT code, r²SCAN DFPT Γ-point phonons, permittivity and Born charges with their ground state (14 atoms, 60 k-points, 768-point k-mesh for the field's response in a reduced basis): 24 min on 16 vCPUs (AMD EPYC).", "pydefect, finite-size charge corrections, 21 runs: 2 to 5 s each on 4 vCPUs, summing to 61 s.", "Its runs, timed or not, include those on the perfect crystal, and the semilocal search for the defect's structures."]}}